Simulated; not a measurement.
{"formula": "Bi5Se8", "space_group": "F-43m", "property": "optical response and colour of a metal", "method": {"name": "r²SCAN+rVV10", "program": "dft", "known_error": "In our tests on 21 metals, its reflectance near 633 nm missed the measured one by 4 percentage points in the median, but by 19 to 28 in copper, TiN and AuAl₂, and in an earlier test by 38 in VN."}, "notes": ["The spectrum is that of independent particles, without local fields or spin–orbit coupling. The free electrons' damping isn't calculated, but taken as 0.1 eV. The transitions between bands are smeared by 0.1 eV, and their lifetimes, which would smooth peaks and dips, are left out.", "A reflectance is a flat surface's at normal incidence, and the colour is that of its mirror reflection in daylight. They and ε are means over polarisations. The film is free-standing and has that mean ε, and the sunlight is AM1.5G. The sphere is far smaller than the wavelength, and a value for a range is a mean over photon energy.", "The lowest plasmon is taken as the first energy at which ε₁ rises through zero with an ε₂ under 2, or under 5 if that zero is sharp. The strongest peak of energy loss can lie far higher."], "values": {"unscreened_plasma_energy_of_free_electrons_eV": 0.93, "lowest_plasmon_eV": 7.86, "interband_onset_eV": null, "reflectance_percent": {"450 nm": 45, "550 nm": 37, "633 nm": 36, "650 nm": 35}, "permittivity_at_633_nm": {"ε1": 15, "ε2": 2.9}, "interband_ε2": {"0.5 eV": 14, "0.75 eV": 2.5, "1 eV": 7.2, "1.25 eV": 3.4, "1.5 eV": 1.0, "2 eV": 3.4, "3 eV": 20, "5 eV": 11}, "colour_CIELAB": {"L*": 67, "a*": 4, "b*": -8, "C*": 9}, "sunlight_absorbed_by_an_opaque_piece_percent": 66, "daylight_through_a_10_nm_film_percent": 44, "absorption_of_a_small_sphere_in_water_um2_per_um3": {"400 to 700 nm": 4.1, "700 to 1350 nm": 2.3}, "mean_interband_ε2_from_800_to_2500_nm": 4.7}, "structure": {"cell": {"a": 11.97}, "sites": [["Bi", "4a", 0, 0, 0], ["Bi", "16e", 0.3839, 0.3839, 0.3839], ["Se", "16e", 0.1309, 0.1309, 0.1309], ["Se", "16e", 0.6215, 0.6215, 0.6215]], "relaxed_in": "r²SCAN+rVV10", "starting_structure": "a calculated one from the Alexandria database"}, "ground_state": {"method": "r²SCAN+rVV10", "program": "dft", "energy_above_hull_meV_per_atom": 115, "magnetic_order": "none"}, "notes_on_the_results": {"notes": ["The mean ε₁ first rises through zero at 0.16 eV, but with an ε₂ of 18 that is too damped to count as a plasmon. The lowest zero that is sharp, or has little loss, is the plasmon at 7.86 eV.", "Up to 8 eV, the mean ε₂ of the transitions between bands has local peaks of 19 at 0.4 eV, 7.9 at 1.0 eV, 25 at 3.5 eV and 15 at 4.4 eV. It is already over 1 at 0.3 eV, the lowest energy that is looked at, so no onset is given. A clear window, in which it stays under 1 just above the plasmon, is looked for only where the plasmon lies under 5 eV.", "Between 0.5 and 5 eV, a small sphere of it in water absorbs with its most prominent peak at 0.60 eV, where its cross-section for each volume is 4.5 μm² per μm³ and ε is 3.7 + 7.2i. By 5 eV that cross-section has risen further, to 48. The sphere's plasmon needs ε₁ near −3.5 and a small ε₂."]}, "run_times": {"this_property": ["r²SCAN+rVV10 single point with independent-particle optics (13 atoms, 5×5×5 k-mesh, 216 bands, k·p interpolation between the k-points): 59 s on 4 vCPUs (AMD EPYC)."]}}